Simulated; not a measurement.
{"formula": "PrNi9Si2", "space_group": "I4_1/amd", "property": "electric field gradients and quadrupole couplings", "method": {"name": "r²SCAN", "program": "our DFT code", "known_error": "In our tests on 74 crystals, 83 quadrupole couplings of various elements lay typically 10% from the measured ones, and within 25% four times in five, though small ones can be far off."}, "notes": ["The gradients are for atoms at rest. Vzz is the tensor's principal value of largest size. A coupling is the size of eQVzz/h, for the isotope's tabulated quadrupole moment Q (Stone, IAEA, INDC(NDS)-0833, 2021). A site's number counts its element's sites in the structure's order.", "In our tests on five metals of lanthanides with 4f in the core, each relaxed in both codes, our DFT code's and VASP's gradients at atoms other than the lanthanide and Pt differed by up to a quarter, and small ones and their asymmetries by more.", "Any hyperfine field from the 4f moments of Pr is left out.", "The remaining notes are on the crystal's structure and ground state.", "Pr is calculated as trivalent, with its 4f electrons held in the core, so their moment and levels are left out. Its PAW file is pslibrary's, regenerated with an added f projector that was set by agreement with VASP."], "caution": "Some of these results are doubtful; see the notes after them.", "structure": {"origin_choice": 2, "cell": {"a": 9.744, "c": 6.175}, "sites": [["Pr", "4a", 0, 0.75, 0.125], ["Ni", "4b", 0, 0.25, 0.375], ["Ni", "32i", 0.1251, 0.0462, 0.1894], ["Si", "8d", 0, 0, 0.5]], "relaxed_in": "r²SCAN", "starting_structure": "a calculated one from the Materials Project"}, "values": {"sites": {"Pr": {"Vzz_1e21_V_per_m2": null}, "Ni1": {"Vzz_1e21_V_per_m2": 1.53, "asymmetry": 0.0, "Vzz_axis": "along c", "isotope": "61Ni", "quadrupole_coupling_size_MHz": 5.98, "highest_NQR_line_MHz": 2.99}, "Ni2": {"Vzz_1e21_V_per_m2": -2.38, "asymmetry": 0.86, "Vzz_axis": "at right angles to c", "isotope": "61Ni", "quadrupole_coupling_size_MHz": 9.32, "highest_NQR_line_MHz": 5.2}, "Si": {"Vzz_1e21_V_per_m2": 2.64, "asymmetry": 0.06}}}, "ground_state": {"method": "r²SCAN", "program": "our DFT code", "energy_above_hull_meV_per_atom": 0, "magnetic_order_without_4f_moments": "none"}, "notes_on_the_results": {"notes": ["In 10²¹ V/m², Vzz comes out as +2.44 (asymmetry 0.00) at Pr. That isn't given as a value, since the 4f electrons are frozen as a round shell, which leaves out their own gradient.", "By Löwdin's projections, Ni1's d orbitals hold 8.89 electrons, and dxy + dx²−y² − (dxz + dyz)/2 − dz² is −0.07, with z along the axis of Vzz; Ni2's d orbitals hold 8.88 electrons, and dxy + dx²−y² − (dxz + dyz)/2 − dz² is −0.02, with z along the axis of Vzz. These counts move charge from anions to cations, so they compare only between sites with like neighbours, and to about 0.03 electron. A positive imbalance makes Vzz more positive, but uneven p orbitals, which aren't counted, often outweigh it.", "The gradient at Ni1 and Ni2 is less sure than the known error says. In our repeats of gradients over 0.3 × 10²¹ V/m² that passed our other checks, our DFT code's and VASP's sizes differed by over a quarter at 17 of 48 sites of Ni and 12 of 44 of Ir, against 4% of all others.", "At Si, a coarser mesh of k-points may change the gradient by up to a quarter, or by 0.04 × 10²¹ V/m² where it is small.", "Where the asymmetry is near 1, Vzz's sign and axis say little."]}, "run_times": {"this_property": ["Our DFT code, r²SCAN single point with electric field gradients, 2 runs (24 atoms): 20 s (320 k-points) and 42 s (768 k-points) on 16 vCPUs (AMD EPYC).", "Our DFT code, r²SCAN single point (24 atoms, 320 k-points): 28 s on 16 vCPUs (AMD EPYC).", "Together these used 24 vCPU-minutes."]}}